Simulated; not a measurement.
{"formula": "VFeSi", "space_group": "Amm2", "property": "orbital make-up of the electronic states", "method": {"name": "r²SCAN, with Löwdin's projections of the states", "program": "our DFT code", "known_error": "In our tests on 61 crystals, our DFT code and VASP agreed within 0.05 eV on a centre and 1 point on a share nine times in ten, but another choice of orbitals often changes a share by 10 to 60% of itself, and typically moves a centre by 0.1 eV, or by 0.3 for an early metal's d and 0.7 for a metal's p."}, "notes": ["Our DFT code projects the states on free atoms' orbitals, made orthogonal by Löwdin's method, and our own script averages over energy, so counts and shares are approximate.", "A shell's centre is the mean energy of the middle 80% of its filled states, over all its element's atoms, and its marks are the means around their 10% and 90% points. Its count includes its share of the bonds, so a formally empty shell has one too.", "Energies are from the Fermi level, and states are counted down to −12 eV, or −17 for V 3d and Si 3p. A shell may have gaps between its marks, so its centre is a mean and needn't be a level. Weight in a distant band can pull a mark far out, and the centre too.", "Densities of states are of both spins, and are converged to about 5%, except beside narrow peaks and in dips. Those at the Fermi level are averaged over about 0.1 eV, so beside a steep edge they take in its tail.", "The rest of the states lies in shells that aren't named, such as most elements' outer s, or in no orbital, as between the atoms. Most metals' empty p shells aren't projected on, so their neighbours' counts and shares take in part of that weight.", "The remaining notes are on the crystal's structure and ground state.", "r²SCAN puts the magnetic metals Cr, Fe and Co too low in energy beside many of their compounds, so one that has been made can seem unstable, most of all where that element is among its competing phases.", "r²SCAN can give a metal moments that are too large, or that the real one lacks, and can choose the wrong order."], "caution": "The crystal's structure or ground state is in some doubt; see the notes after the results.", "values": {"filled_shells": {"V 3d": {"electrons_per_atom": 4.1, "centre_eV": -2.22, "lower_mark_eV": -5.2, "upper_mark_eV": -0.5}, "Fe 3d": {"electrons_per_atom": 6.9, "centre_eV": -2.71, "lower_mark_eV": -4.8, "upper_mark_eV": -0.9}, "Si 3p": {"electrons_per_atom": 3.1, "centre_eV": -4.21, "lower_mark_eV": -6.5, "upper_mark_eV": -1.9}}, "states_at_the_fermi_level_per_eV_per_atom": 0.66, "mean_states_per_eV_per_atom_in_ranges_from_the_fermi_level": {"−1.5 to 0 eV": 0.72, "−0.3 to 0 eV": 0.43, "0 to 0.3 eV": 0.85, "0 to 1.5 eV": 1.1}, "shares_at_the_fermi_level_percent": {"V 3d": 62, "Fe 3d": 28, "Si 3p": 5, "the rest": 5}, "states_at_the_fermi_level_per_eV_per_atom_of_its_element": {"V 3d": 1.23, "Fe 3d": 0.56, "Si 3p": 0.091}}, "structure": {"cell": {"a": 3.245, "b": 10.84, "c": 6.263}, "sites": [["V", "2a", 0, 0, 0], ["V", "4d", 0, 0.2026, 0.3899], ["Fe", "2b", 0.5, 0, 0.3374], ["Fe", "4e", 0.5, 0.1315, 0.7185], ["Si", "2a", 0, 0, 0.5948], ["Si", "4e", 0.5, 0.165, 0.0912]], "relaxed_in": "r²SCAN", "starting_structure": "a calculated one from the Alexandria database"}, "ground_state": {"method": "r²SCAN", "program": "our DFT code", "energy_above_hull_meV_per_atom": 16, "magnetic_order": "antiferromagnetic"}, "notes_on_the_results": {"notes": ["Within 1.5 eV of the Fermi level the density of states, per eV and atom and averaged over about 0.1 eV, is highest (1.76) at +1.40 eV. Within 1.5 eV of the Fermi level it is lowest (0.38) at −0.25 eV.", "The remaining notes are on the crystal's structure and ground state.", "The crystal's structure is within 0.1 Å of space group P-62m.", "The crystal's relaxation began in space group Ima2 with 18 atoms in the primitive cell, and ended within 0.03 Å of the higher symmetry of space group Amm2.", "Learned potentials relaxed some other structures of this formula and put them higher, and DFT didn't calculate them, so one may still be lower."]}, "run_times": {"this_property": ["Our DFT code, r²SCAN single point with density of states (36 atoms, 144 k-points, 660-point k-mesh for the density of states, spin-polarised): 12 min on 16 vCPUs (AMD EPYC)."]}}